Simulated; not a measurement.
{"material": "amorphous Nb₀.₉Sm₀.₁O₁.₇₅N₀.₄₄ on monolayer WSe₂", "family": "amorphous insulators on monolayer channels", "design": {"channel": "WSe2", "host": "Nb", "guest": "Sm", "share": 0.1, "nitrogen": 0.2}, "what": "one periodic stack of amorphous Nb₀.₉Sm₀.₁O₁.₇₅N₀.₄₄ and monolayer WSe₂, with two interfaces", "formula": "Nb34Sm4W12H8N18O68Se24", "method": "A stack is periodic, with one perfect trigonal prismatic sheet of 12 formula units between the two faces of a film of the insulator. The film was melted and quenched alone by the learned potential PET-MAD, with every mass set to 25 u, and four hydrogens on each face, which extra anions balance (two H₂O in an oxide). Restraints kept it within 21 Å, the anions apart, and each hydrogen on an anion near its face. That potential, with D3's dispersion, laid the sheet on the film and set the stack's height. Then r²SCAN+rVV10 relaxed its atoms for up to about eight steps at Γ, and r²SCAN at one other k-point lined up the sheet and the film's middle by the potentials at their atoms. The insulator's edges are medians over 5 cells of the glass alone, which PET-MAD quenched and r²SCAN relaxed. They are from PBE0 with 1/ε∞ of exact exchange, in one snapshot of PET-MAD's zero-point and 300 K vibrations. The sheet is cut from the 2H crystal, as r²SCAN+rVV10 relaxes that. Its edges are the free sheet's in HSE06, each moved as spin–orbit coupling moves r²SCAN's. The code is our DFT code, but for the crystal, the spin–orbit shifts and the glass's ε∞, which are VASP's.", "check_against_measurements": {"summary": "This method failed its check, against 20 barriers for holes by photoemission on MoS₂ and WS₂ of one or more layers. A change of insulator was 1.31 eV off (root mean square), where 0.5 was allowed and predicting no change gives 1.28. The values were 1.0 eV off, and the worst, one each of TiO₂ and ZnO, 2.5 eV. Three changes of channel on silica were 0.95 eV off, against 0.57. Six conduction edges by internal photoemission were from 0.4 eV too low to 1.4 eV too high. These figures are from before hydrogen was tethered to the anions in the melt. The channel's gap, which the barrier for electrons subtracts, is unchecked, as are the density, the permittivity and the bonds.", "properties": {}}, "known_limit": "Where our DFT code holds a lanthanide's 4f shell in the core, it uses pslibrary's PAW files with an added f projector. That projector was set by agreement with VASP, so a repeat in VASP isn't wholly independent.", "caveats": ["The barriers rest on the dipoles of the film's faces, which the potential and the assumed amount of hydrogen set, and the standard errors leave that out. The potential feels no long-range field, and nothing keeps a film unpolarised. So a stack's barriers are for the film's middle, between faces whose own can differ by 2 eV. An insulator that is grown on a sheet may meet it quite differently, and its screening of the sheet's gap isn't included.", "A stack has a gap if r²SCAN gives it over 0.3 eV at its one k-point. The others are averaged in, and the mean is unsound if they are the majority.", "The learned potential treated Sm as Y. DFT has Sm with its 4f shell in the core, so the edges leave out any 4f levels.", "By our own rule, a cell is partly crystallised if its cations' strongest Bragg peak is over half a perfect crystal's. Glassy ones have 0.15 to 0.4 of it, and some lie between.", "The hybrid's gaps of these glasses can miss those of real films by about 2 eV either way. Silica's is 9.9 eV against a measured 8.9 (Afanas'ev and Stesmans, 2000).", "The quick quench leaves defects in some films, such as molecules of water, or silicon with under four anions."], "this_stack": {"electron_barrier_ev": -0.253, "hole_barrier_ev": 2.409, "r2scan_gap_at_one_k_point_ev": 1.479}, "mean_of_all_stacks": {"electron_barrier_ev": -0.535, "hole_barrier_ev": 2.703, "percent_with_a_gap": 93.75}, "partly_crystallised": false, "strongest_bragg_peak_of_the_cations": 0.243, "closest_pair_across_without_hydrogen": {"atoms": "Se–O", "angstrom": 2.92}, "hydrogens_on_no_anion": 0, "oxygens_with_two_or_more_hydrogens": 0, "quench_ps": 13.8, "structure_from_learned_potential": {"lattice_angstrom": [[11.424, 0.0, 0.0], [-5.712, 9.894, 0.0], [0.0, 0.0, 28.202]], "sites_fractional": [["W", 0.1515, 0.6439, 0.0581], ["Se", 0.8181, 0.3102, 0.9991], ["Se", 0.8174, 0.3099, 0.1165], ["W", 0.3182, 0.9773, 0.0575], ["Se", 0.9852, 0.6429, 0.9987], ["Se", 0.9839, 0.6434, 0.1167], ["W", 0.1518, 0.1429, 0.0578], ["Se", 0.8184, 0.81, 0.9985], ["Se", 0.8186, 0.8092, 0.1159], ["W", 0.3177, 0.4759, 0.0579], ["Se", 0.9852, 0.1433, 0.9992], ["Se", 0.9849, 0.1433, 0.1168], ["W", 0.4844, 0.8101, 0.0579], ["Se", 0.1519, 0.4775, 0.9996], ["Se", 0.1514, 0.4767, 0.1169], ["W", 0.484, 0.309, 0.057], ["Se", 0.1518, 0.977, 0.9983], ["Se", 0.1515, 0.9764, 0.1166], ["W", 0.6517, 0.6425, 0.0572], ["Se", 0.3173, 0.3098, 0.9984], ["Se", 0.3185, 0.3095, 0.1167], ["W", 0.8191, 0.9767, 0.0578], ["Se", 0.4842, 0.6426, 0.9991], ["Se", 0.4852, 0.6429, 0.1161], ["W", 0.6503, 0.1443, 0.0574], ["Se", 0.318, 0.8097, 0.9989], ["Se", 0.3187, 0.8111, 0.1168], ["W", 0.8174, 0.4765, 0.0575], ["Se", 0.4842, 0.1429, 0.9979], ["Se", 0.4842, 0.1437, 0.1166], ["W", 0.9854, 0.81, 0.0573], ["Se", 0.6515, 0.4765, 0.998], ["Se", 0.6499, 0.4751, 0.1158], ["W", 0.9848, 0.3101, 0.0579], ["Se", 0.652, 0.9767, 0.9991], ["Se", 0.6516, 0.9782, 0.1159], ["Nb", 0.8931, 0.2519, 0.8651], ["O", 0.6841, 0.2117, 0.5867], ["N", 0.2704, 0.0921, 0.8414], ["Nb", 0.3543, 0.2394, 0.791], ["Nb", 0.1002, 0.3364, 0.7517], ["O", 0.2475, 0.0113, 0.2876], ["Nb", 0.58, 0.7037, 0.7293], ["Nb", 0.4784, 0.91, 0.759], ["O", 0.7872, 0.4197, 0.2868], ["O", 0.0982, 0.9854, 0.5602], ["Nb", 0.8775, 0.0142, 0.6839], ["O", 0.5608, 0.8116, 0.5392], ["Nb", 0.907, 0.5087, 0.7168], ["N", 0.6725, 0.1094, 0.3486], ["O", 0.0096, 0.0986, 0.4716], ["O", 0.3196, 0.368, 0.5697], ["Nb", 0.2045, 0.5957, 0.4782], ["O", 0.8131, 0.1468, 0.6721], ["N", 0.8109, 0.8475, 0.5219], ["O", 0.1535, 0.2116, 0.3181], ["O", 0.7053, 0.6143, 0.3381], ["O", 0.5302, 0.4182, 0.2838], ["O", 0.8197, 0.4469, 0.6651], ["O", 0.9913, 0.7599, 0.6296], ["O", 0.7075, 0.5972, 0.2174], ["O", 0.1125, 0.6524, 0.6991], ["O", 0.5508, 0.0293, 0.7107], ["O", 0.0041, 0.9504, 0.6962], ["O", 0.2303, 0.9998, 0.6594], ["O", 0.3435, 0.5717, 0.3375], ["O", 0.0772, 0.8568, 0.3677], ["O", 0.9936, 0.3244, 0.9137], ["O", 0.2707, 0.0844, 0.7466], ["O", 0.731, 0.989, 0.4433], ["O", 0.5148, 0.1783, 0.6552], ["Nb", 0.6493, 0.1092, 0.6451], ["Sm", 0.6043, 0.754, 0.4693], ["O", 0.2301, 0.4895, 0.7191], ["O", 0.5047, 0.5834, 0.6782], ["O", 0.6387, 0.3936, 0.5114], ["N", 0.9368, 0.2924, 0.4194], ["O", 0.9182, 0.6796, 0.7434], ["O", 0.4505, 0.23, 0.5618], ["O", 0.3182, 0.7831, 0.6285], ["O", 0.3649, 0.6136, 0.4383], ["O", 0.3153, 0.289, 0.6612], ["N", 0.0443, 0.8321, 0.4682], ["Sm", 0.1266, 0.8635, 0.7297], ["Nb", 0.8588, 0.3934, 0.441], ["N", 0.4895, 0.4372, 0.4043], ["O", 0.7678, 0.3187, 0.8612], ["Sm", 0.3637, 0.372, 0.3351], ["O", 0.5571, 0.5164, 0.5958], ["O", 0.251, 0.3197, 0.7861], ["O", 0.0141, 0.5408, 0.4751], ["N", 0.3978, 0.1625, 0.3693], ["O", 0.7576, 0.1223, 0.2442], ["Nb", 0.4858, 0.2534, 0.4251], ["Nb", 0.3696, 0.7132, 0.373], ["O", 0.5532, 0.8075, 0.8947], ["Nb", 0.7574, 0.9528, 0.2477], ["O", 0.3582, 0.2783, 0.4758], ["Sm", 0.0446, 0.9702, 0.3093], ["Nb", 0.7137, 0.9744, 0.3639], ["Nb", 0.7526, 0.9396, 0.5692], ["O", 0.4238, 0.7508, 0.7134], ["O", 0.5947, 0.0118, 0.8119], ["O", 0.4536, 0.0021, 0.5476], ["Nb", 0.6579, 0.9015, 0.8424], ["O", 0.1918, 0.4234, 0.4905], ["O", 0.5158, 0.3441, 0.8312], ["Nb", 0.4968, 0.4146, 0.54], ["O", 0.552, 0.8081, 0.3937], ["O", 0.9291, 0.9813, 0.2487], ["O", 0.0322, 0.8756, 0.7999], ["O", 0.5043, 0.138, 0.4691], ["Nb", 0.4258, 0.8435, 0.5701], ["O", 0.974, 0.3937, 0.7356], ["Nb", 0.375, 0.1742, 0.6863], ["Nb", 0.3228, 0.4113, 0.4511], ["O", 0.2708, 0.5325, 0.6275], ["Nb", 0.0527, 0.9308, 0.626], ["Nb", 0.402, 0.0489, 0.3189], ["O", 0.3082, 0.8737, 0.7686], ["N", 0.8905, 0.9688, 0.6203], ["N", 0.7228, 0.866, 0.7124], ["O", 0.6457, 0.8119, 0.2038], ["O", 0.7293, 0.6819, 0.4385], ["O", 0.921, 0.7251, 0.2814], ["N", 0.2835, 0.7063, 0.5275], ["O", 0.2101, 0.3425, 0.3976], ["Nb", 0.2648, 0.6473, 0.6763], ["Nb", 0.0596, 0.7458, 0.4158], ["N", 0.828, 0.1022, 0.539], ["Nb", 0.7258, 0.2213, 0.2929], ["O", 0.6611, 0.6254, 0.767], ["N", 0.6799, 0.3619, 0.4118], ["O", 0.4735, 0.3005, 0.7368], ["Nb", 0.7628, 0.5708, 0.2801], ["Nb", 0.5816, 0.2052, 0.5327], ["O", 0.7742, 0.2655, 0.4895], ["O", 0.7838, 0.8479, 0.8259], ["O", 0.7937, 0.0604, 0.8742], ["Nb", 0.3822, 0.453, 0.628], ["O", 0.5353, 0.7771, 0.7903], ["O", 0.8957, 0.5799, 0.4031], ["Nb", 0.8372, 0.724, 0.798], ["N", 0.3681, 0.8485, 0.3294], ["O", 0.0128, 0.2972, 0.8146], ["O", 0.0291, 0.1822, 0.7178], ["O", 0.4867, 0.5366, 0.4962], ["O", 0.7572, 0.411, 0.7646], ["Nb", 0.9938, 0.9398, 0.5038], ["O", 0.217, 0.7096, 0.4156], ["N", 0.8068, 0.5974, 0.8437], ["N", 0.6878, 0.8794, 0.3056], ["N", 0.5433, 0.1637, 0.2773], ["Nb", 0.866, 0.1411, 0.4724], ["Nb", 0.7035, 0.4145, 0.8251], ["O", 0.9412, 0.2944, 0.3167], ["Nb", 0.6885, 0.5422, 0.3988], ["Nb", 0.0248, 0.2366, 0.3572], ["N", 0.6027, 0.947, 0.6155], ["N", 0.9126, 0.0495, 0.3629], ["H", 0.6271, 0.7203, 0.2092], ["H", 0.7803, 0.6631, 0.198], ["H", 0.5194, 0.3381, 0.2678], ["H", 0.3208, 0.8007, 0.2983], ["H", 0.2893, 0.1221, 0.8758], ["H", 0.083, 0.956, 0.8197], ["H", 0.5641, 0.8377, 0.9275], ["H", 0.2788, 0.0079, 0.838]]}, "structure_after_r2scan": {"lattice_angstrom": [[11.424, 0.0, 0.0], [-5.712, 9.894, 0.0], [0.0, 0.0, 28.202]], "sites_fractional": [["W", 0.1338, 0.6277, 0.0626], ["Se", 0.801, 0.2946, 0.0026], ["Se", 0.7995, 0.2942, 0.1212], ["W", 0.3006, 0.9608, 0.062], ["Se", 0.9678, 0.6271, 0.0027], ["Se", 0.9657, 0.627, 0.1213], ["W", 0.133, 0.1268, 0.0623], ["Se", 0.8003, 0.7941, 0.0026], ["Se", 0.8014, 0.7942, 0.1203], ["W", 0.2999, 0.4605, 0.0624], ["Se", 0.967, 0.1271, 0.0032], ["Se", 0.9665, 0.1274, 0.1217], ["W", 0.4666, 0.7935, 0.0624], ["Se", 0.1343, 0.462, 0.0036], ["Se", 0.1332, 0.4604, 0.1218], ["W", 0.4661, 0.2933, 0.0615], ["Se", 0.134, 0.9611, 0.0027], ["Se", 0.1335, 0.9601, 0.1213], ["W", 0.6333, 0.6267, 0.0618], ["Se", 0.2986, 0.2937, 0.0028], ["Se", 0.3004, 0.2934, 0.1213], ["W", 0.8008, 0.9611, 0.0621], ["Se", 0.4661, 0.6266, 0.003], ["Se", 0.4669, 0.6266, 0.1213], ["W", 0.6331, 0.1287, 0.0615], ["Se", 0.2999, 0.7934, 0.0031], ["Se", 0.3008, 0.7947, 0.1217], ["W", 0.7998, 0.4605, 0.0617], ["Se", 0.466, 0.127, 0.0022], ["Se", 0.4671, 0.128, 0.1211], ["W", 0.9676, 0.7939, 0.0616], ["Se", 0.6332, 0.4604, 0.0023], ["Se", 0.6321, 0.4588, 0.1206], ["W", 0.9669, 0.294, 0.0622], ["Se", 0.6336, 0.9606, 0.003], ["Se", 0.6336, 0.9632, 0.1205], ["Nb", 0.9052, 0.2507, 0.8681], ["O", 0.6949, 0.2253, 0.5853], ["N", 0.2678, 0.0762, 0.8378], ["Nb", 0.3585, 0.2299, 0.7908], ["Nb", 0.1165, 0.344, 0.7573], ["O", 0.2532, 0.0227, 0.2858], ["Nb", 0.5769, 0.7145, 0.7233], ["Nb", 0.4814, 0.9211, 0.7583], ["O", 0.7935, 0.4208, 0.2834], ["O", 0.1087, 0.9921, 0.5594], ["Nb", 0.888, 0.0296, 0.6838], ["O", 0.5752, 0.8191, 0.5436], ["Nb", 0.905, 0.4933, 0.7166], ["N", 0.6794, 0.12, 0.3476], ["O", 0.0229, 0.116, 0.4718], ["O", 0.3142, 0.3663, 0.5675], ["Nb", 0.2157, 0.6058, 0.4758], ["O", 0.8245, 0.1603, 0.6758], ["N", 0.8219, 0.8621, 0.5223], ["O", 0.1573, 0.2196, 0.3157], ["O", 0.6979, 0.6067, 0.3352], ["O", 0.5407, 0.4199, 0.2762], ["O", 0.815, 0.4095, 0.6668], ["O", 0.9994, 0.7728, 0.6345], ["O", 0.7209, 0.6145, 0.2163], ["O", 0.1135, 0.6402, 0.6956], ["O", 0.5524, 0.0473, 0.7112], ["O", 0.0164, 0.9682, 0.6947], ["O", 0.2389, 0.0072, 0.6562], ["O", 0.3479, 0.5823, 0.3354], ["O", 0.0881, 0.8616, 0.3664], ["O", 0.9948, 0.3037, 0.9197], ["O", 0.2733, 0.0835, 0.7439], ["O", 0.7404, 0.0045, 0.4417], ["O", 0.5207, 0.1905, 0.6507], ["Nb", 0.6634, 0.1309, 0.6461], ["Sm", 0.6082, 0.7633, 0.4687], ["O", 0.2461, 0.4999, 0.7253], ["O", 0.4837, 0.605, 0.6698], ["O", 0.6463, 0.4045, 0.5125], ["N", 0.9455, 0.3055, 0.4181], ["O", 0.9093, 0.6637, 0.7383], ["O", 0.4522, 0.2313, 0.5585], ["O", 0.33, 0.7746, 0.627], ["O", 0.3713, 0.6189, 0.4354], ["O", 0.3176, 0.2919, 0.6624], ["N", 0.0478, 0.8445, 0.4661], ["Sm", 0.1248, 0.8546, 0.7242], ["Nb", 0.8674, 0.4066, 0.4399], ["N", 0.4957, 0.4465, 0.4042], ["O", 0.7862, 0.3246, 0.8644], ["Sm", 0.3753, 0.381, 0.3302], ["O", 0.5506, 0.5097, 0.5967], ["O", 0.264, 0.32, 0.7894], ["O", 0.0271, 0.558, 0.4719], ["N", 0.4081, 0.1762, 0.3671], ["O", 0.7637, 0.1257, 0.2409], ["Nb", 0.4923, 0.2615, 0.4241], ["Nb", 0.376, 0.7248, 0.3702], ["O", 0.5524, 0.804, 0.8928], ["Nb", 0.7576, 0.9544, 0.2466], ["O", 0.364, 0.2835, 0.4744], ["Sm", 0.0389, 0.9719, 0.3075], ["Nb", 0.7227, 0.9864, 0.3628], ["Nb", 0.7656, 0.9573, 0.5694], ["O", 0.4257, 0.7666, 0.7126], ["O", 0.5953, 0.0137, 0.8129], ["O", 0.4702, 0.0112, 0.547], ["Nb", 0.6589, 0.8991, 0.8409], ["O", 0.2004, 0.434, 0.4889], ["O", 0.5195, 0.3243, 0.8315], ["Nb", 0.4993, 0.4158, 0.539], ["O", 0.5566, 0.8246, 0.3922], ["O", 0.9267, 0.979, 0.2414], ["O", 0.0189, 0.8648, 0.7935], ["O", 0.5149, 0.1473, 0.4677], ["Nb", 0.4373, 0.8504, 0.5701], ["O", 0.9888, 0.4018, 0.7409], ["Nb", 0.3829, 0.1784, 0.6853], ["Nb", 0.3299, 0.4177, 0.449], ["O", 0.2397, 0.5052, 0.6294], ["Nb", 0.0615, 0.9435, 0.6253], ["Nb", 0.4065, 0.0578, 0.3163], ["O", 0.3096, 0.8769, 0.7695], ["N", 0.9063, 0.9926, 0.6194], ["N", 0.7286, 0.8728, 0.708], ["O", 0.6315, 0.8082, 0.2077], ["O", 0.7382, 0.6941, 0.436], ["O", 0.9213, 0.726, 0.2826], ["N", 0.305, 0.7218, 0.5242], ["O", 0.2159, 0.3485, 0.3964], ["Nb", 0.2691, 0.6384, 0.6756], ["Nb", 0.067, 0.7532, 0.4152], ["N", 0.833, 0.1164, 0.538], ["Nb", 0.7309, 0.2234, 0.2897], ["O", 0.6508, 0.6243, 0.7584], ["N", 0.6873, 0.3718, 0.4118], ["O", 0.4819, 0.296, 0.7372], ["Nb", 0.7654, 0.5699, 0.2776], ["Nb", 0.591, 0.2126, 0.5315], ["O", 0.7848, 0.2792, 0.4887], ["O", 0.7756, 0.8346, 0.8228], ["O", 0.804, 0.0569, 0.8686], ["Nb", 0.3709, 0.4471, 0.6254], ["O", 0.5424, 0.7876, 0.786], ["O", 0.9007, 0.5895, 0.4012], ["Nb", 0.8235, 0.7122, 0.7913], ["N", 0.3741, 0.8592, 0.3269], ["O", 0.0348, 0.3122, 0.82], ["O", 0.0369, 0.1905, 0.723], ["O", 0.4888, 0.5405, 0.4967], ["O", 0.7572, 0.3949, 0.7648], ["Nb", 0.004, 0.9547, 0.5034], ["O", 0.2269, 0.7201, 0.4141], ["N", 0.7965, 0.5891, 0.8384], ["N", 0.7092, 0.8857, 0.3073], ["N", 0.5482, 0.1668, 0.2743], ["Nb", 0.8772, 0.1544, 0.4712], ["Nb", 0.708, 0.4026, 0.8257], ["O", 0.9467, 0.2999, 0.3145], ["Nb", 0.6951, 0.5512, 0.3975], ["Nb", 0.0328, 0.2465, 0.3555], ["N", 0.6178, 0.9699, 0.6167], ["N", 0.9221, 0.0616, 0.3656], ["H", 0.623, 0.7192, 0.2103], ["H", 0.7972, 0.6911, 0.2014], ["H", 0.531, 0.3395, 0.2606], ["H", 0.3314, 0.8112, 0.2955], ["H", 0.2746, 0.0986, 0.873], ["H", 0.0661, 0.9445, 0.8136], ["H", 0.5628, 0.8295, 0.926], ["H", 0.2705, 0.9894, 0.8334]]}, "definitions": "The barrier for holes is the channel's valence edge less the insulator's, and that for electrons is the insulator's conduction edge less the channel's. By our own rule, the glass's valence edge passes over one filled level for every 20 anions, which in oxides usually puts it 0.2 to 0.7 eV under the highest, and with nitrogen can put it further. Its conduction edge passes over up to as many empty levels that are spread over fewer than ten atoms.", "run_times": ["r²SCAN and HSE06 on the channel in our DFT code, 2 runs (3 to 12 atoms): 24 to 45 s each on 16 vCPUs (AMD EPYC, Intel Xeon).", "melt, quench and vibrations of the glass with PET-MAD, 6 runs (102 atoms): 1,970 to 2,601 s each on 4 vCPUs (AMD EPYC).", "r²SCAN relaxation of the glass in our DFT code, 5 runs (102 atoms): 301 to 576 s each on 16 vCPUs (AMD EPYC).", "levels of the glass in our DFT code, once with HSE06 and twice with dielectric-dependent PBE0, 5 runs (102 atoms): 281 to 441 s each on 16 vCPUs (AMD EPYC, Intel Xeon).", "r²SCAN relaxation of the glass in our DFT code, with no result: 318 s on 16 vCPUs (AMD EPYC).", "melt and quench of the film with PET-MAD, 16 runs (132 atoms): 1,771 to 2,637 s each on 4 vCPUs (AMD EPYC).", "relaxation of the sheet on the film with PET-MAD and D3, 16 runs (168 atoms): 226 to 807 s each on 4 vCPUs (AMD EPYC, Intel Xeon).", "r²SCAN+rVV10 relaxation of the stack in our DFT code, 16 runs (168 atoms): 99 to 246 s each on 16 vCPUs (AMD EPYC, Intel Xeon)."]}